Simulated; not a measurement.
{"formula": "Bi2O3", "space_group": "Fdd2", "property": "refractive index and optical absorption", "method": {"name": "r²SCAN by independent particles, moved to HSE06's gap, without excitons, local fields, phonons or spin–orbit coupling", "program": "dft", "known_error": "In our tests on 54 crystals with direct gaps over 1.2 eV, it missed the refractive index measured below the gap by 3% on average, while Abbe numbers were about a quarter too high, and absorption near the edge was often only half the measured."}, "notes": ["If p, d or f levels of Bi form a band edge, spin–orbit coupling mixes them, which can brighten a weak or forbidden transition, though not one that parity forbids, and can shrink the spread between polarisations.", "The onsets share the error of HSE06's gap. In our tests on 56 compounds of Tl, Pb or Bi, HSE06 without spin–orbit coupling missed the measured gap by 0.5 eV on average, and was usually too wide.", "Coordinates of k are in the reciprocal axes of the conventional cell.", "The remaining notes are on the crystal's structure and ground state.", "With spin–orbit coupling a gap in r²SCAN is usually too narrow, so it needn't be nearer the real one than the gap without."], "caution": "Some of these results are doubtful; see the notes after them.", "structure": {"cell": {"a": 8.197, "b": 9.986, "c": 8.653}, "sites": [["Bi", "16b", 0.0257, 0.2089, 0], ["O", "8a", 0, 0, 0.1175], ["O", "16b", 0.0354, 0.135, 0.7618]], "relaxed_in": "r²SCAN", "starting_structure": "a calculated one from the Alexandria database"}, "values": {"refractive_index_at_long_wavelengths": 2.42, "electronic_permittivity": 5.85, "refractive_index_at_589_nm": 2.57, "refractive_index_at_589_nm_by_polarisation": {"along a": 2.57, "along b": 2.67, "along c": 2.45}, "birefringence_at_long_wavelengths": 0.153, "birefringence_at_589_nm": 0.215, "abbe_number": 12, "onset_of_direct_absorption_at_1_per_μm_eV": 3.46, "onset_above_band_gap_eV": 0.53, "onset_of_direct_absorption_at_10_per_μm_eV": 3.6, "direct_absorption_at_589_nm_per_μm": 0, "efficiency_of_an_ideal_solar_cell_0.5_μm_thick_by_direct_absorption_percent": 1.2}, "measured": ["Measured on Bi2O3 (P21/c): refractive index 2.45 (at 589 nm).", "Measured on Bi2O3 (monoclinic, P21/c): refractive index 2.45 (at 589 nm, only one index listed).", "Measured on Bi2O3 (α (bismite), P21/c): refractive index 2.42 (at 589 nm).", "Measured on Bi2O3 (P21/c): refractive index 2.48 (at 580 nm).", "Measured on Bi2O3 (cubic): refractive index 2.42 (at 589 nm)."], "ground_state": {"method": "r²SCAN", "program": "dft", "energy_above_hull_meV_per_atom": 151, "magnetic_order": "none"}, "notes_on_the_results": {"notes": ["Every transition is moved up by 0.61 eV, which makes the least direct gap 3.44 eV, as in HSE06. The band gap in HSE06 is 2.93 eV, and without phonons nothing is absorbed between the two.", "The transition across r²SCAN's least direct gap, at a point near k = (0, 0.67, 0), is weak: its Kane energy 2|p|²/m is 0.62 eV, as a mean over polarisations (1.9 along a, 0.00 along b and 0.00 along c). The first transition at that point whose mean Kane energy is 1 eV or more lies 0.97 eV higher.", "Some polarisation reaches 1 per μm at 3.44 eV, and at 3.56 eV all of them do, a spread of 0.12 eV. By axis, it is first reached at 3.44 eV along a, 3.56 eV along b and 3.55 eV along c.", "Up to 10 eV, the mean ε₂, smoothed by 0.1 eV, has peaks of 6.7 at 3.8 eV, 7.5 at 5.3 eV and 7.7 at 7.2 eV.", "Sunlight (AM1.5G) offers 2.3 mA/cm² above the band gap of 2.93 eV, of which a film 500 nm thick on a mirror, with no reflection at its front, absorbs 0.5 by direct transitions. With only the radiative loss of a perfect absorber with that gap, a film's efficiency would be 1.2%. With so indirect a gap a real film also absorbs with a phonon's help, as silicon does, and could be far more efficient.", "Spin–orbit coupling, which is left out, narrows the least direct gap by 0.69 eV, and may move the onsets by as much. A solar cell's efficiency could be far from this one.", "The remaining notes are on the crystal's structure and ground state.", "The crystal lies 151 meV per atom above another structure of this formula, a measured one (COD 1526458) in space group P2_1/c.", "Without spin–orbit coupling, a wide gap in r²SCAN of an oxide of Bi is typically within about 10% of the measured edge of absorption."]}, "run_times": {"this_property": ["HSE06 single point with band energies (10 atoms, 4×4×4 k-mesh, bands at 3 k-points): 24 s on 16 vCPUs (Intel Xeon).", "r²SCAN single point with independent-particle optics (10 atoms, 5×5×5 k-mesh, 84 bands, k·p interpolation between the k-points): 58 s on 4 vCPUs (Intel Xeon).", "r²SCAN single point with independent-particle optics (10 atoms, 5×5×5 k-mesh, 1 k-point for the optics, 18 empty bands): 24 s on 4 vCPUs (Intel Xeon).", "Together these used 12 vCPU-minutes."]}}